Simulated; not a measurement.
{"film": "amorphous InGaZnO₄", "defect": "an oxygen vacancy", "method": "Plane-wave PAW DFT in VASP 6.6.1, with the potentials In_d, Ga_d_GW, Zn, O and H, at 450 eV, in a periodic amorphous cell of about 72 metal atoms, made self-consistent at the one k-point (¼, ¼, ¼). Each run begins with a rough one in PBEsol, which in a charged cell gives a BRMIX warning, as it starts from neutral atoms. Every run is a single point at a structure that r²SCAN relaxed in our DFT code, in a cell that a learned potential had quenched. A defect's structure is a minimum from a search about one site. It needn't be the lowest there, nor its charge the stable one. The cell has one defect for about 100 O, and a uniform background cancels any charge. Its O are matched to the perfect film's by the least movement, which also names any vacant site, and a distance from the defect is from the nearest of that site and its H. r²SCAN and LAK are meta-GGAs, and HSE06 is a screened hybrid. A shift is a core electron's binding energy, as XPS sees it, less its element's mean in the perfect cell. An initial-state shift has no hole, and is that of the depth of r²SCAN's 1s level, for the metals too. A shift with the hole comes from the cost in total energy of taking an electron from one atom's O 1s, In 3d, Ga 2p or Zn 2p shell and out of the cell, while the valence electrons relax, without spin, and the atoms and the other core electrons are held. That cost less the 1s level's depth is set against its mean over eight O, or two atoms of that metal, drawn at random from the perfect cell, and the difference is added to the initial-state shift. A defect's cell is aligned with the perfect one on the levels of the half of the atoms that lie furthest from the defect. The atoms described are any hydroxyl's O, the nearest metal to any H on metal and, where electrons are trapped, the nearby metal or pair of metals whose spheres gain most s electrons in r²SCAN. Beside an H, those must also match the metals that hold the electrons in our DFT code. If that leaves no O or no metal, the most changed one is added, which is that within 4 Å whose 1s level the defect moves most, up or down. In, Ga and Zn count as bonded to O within 2.65, 2.35 and 2.5 Å, and to H within 2.45, 2.2 and 2.25, and H to O within 1.3.", "film's_making": "The film is modelled by 8 cubic, periodic and stoichiometric cells of 168 atoms, with no surface and no hydrogen of their own. A learned potential cooled each from a melt, at 10 K/ps from 1,900 to 700 K, at no pressure. r²SCAN relaxed the cells to zero pressure, though a cube keeps a shear stress of about 1 GPa, and aged them: it put a vacancy (neutral, and +2) or a proton at each O, or a hydride beside each metal atom, relaxed, undid that and relaxed again, and kept any form that was over 0.04 eV lower with no O–O or metal–metal bond. A wider search can still find lower ones. A sputtered or ALD film isn't made so, and its structure may differ.", "known_errors": "An initial-state shift can have the wrong sign beside a defect: in our first 450 or so defects, r²SCAN's hole added 0.4 to 1.0 eV at a hydroxyl, and took 0.3 to 1.0 eV from a metal with trapped electrons, 0.2 ± 0.1 from a hydride's metal and 0.1 ± 0.2 from an O beside a vacancy. Beside a charged defect that was alone, with no free carriers, the shifts would be roughly 0.2 eV higher for each positive charge and lower for each negative one, which can be 100% of them, and that isn't added. The few drawn atoms leave the zero of the shifts with a hole unsure by about 0.04 eV, or 8% of a shift of 0.5 eV. In five defects' cells, a cutoff of 600 eV or four k-points moved r²SCAN's shifts by at most 0.01 eV, or 2% of their mean size. Between gases, such shifts were within about 5% of those of PySCF with all electrons, though each metal had only two or three gases. No larger cell was tried, and no second code has repeated a film.", "lab_check": "Against hydroxyls' measured O 1s shifts in eight crystalline hydroxides and oxyhydroxides, r²SCAN's were 14% (0.16 eV) off on average, mostly too small, which passes our bar of 25%. LAK's and HSE06's were 12% off. In amorphous InGaZnO₄, ZnGa₂O₄ and ZnAl₂O₄, seven separations of O 1s from a metal's line, less the same in that metal's own oxide, were 92% (0.23 eV) off in r²SCAN, which misses that bar, though the sources themselves scatter by 0.1 to 0.3 eV. The shifts of metal–metal bonds in GaSe and InSe had the right sign and were 33% too small, but are too few for a test. No shift at a vacancy or a hydride was checked.", "series": "XPS shifts: oxygen vacancies in amorphous InGaZnO₄", "cell": {"name": "cell 2, site 83", "atoms_with_no_defect": "In24 Ga24 Zn24 O96", "side_Å": 12.93, "film's_density_g/cm³": 5.84}, "charge": "+2", "metals_about_the_vacant_site_in_the_perfect_film": "InGaZn2", "atoms_within_4_Å_of_the_defect_or_described_below,_by_their_numbers_in_this_cell,_xyz_in_Å": "the vacant site: 0.00 0.00 0.00; Zn 63: -1.48 1.36 -0.91; O 103: 2.24 -0.67 -0.14; Zn 50: 1.57 0.52 -1.67; O 110: -0.26 0.75 -2.27; In 2: 1.02 -2.11 0.61; O 157: -2.55 -0.28 -0.87; O 104: 1.32 1.21 2.19; O 97: -1.17 2.51 0.76; O 73: -0.61 -2.18 1.93; Ga 42: -0.29 2.00 2.25; O 129: 1.76 2.28 -0.94; O 164: 0.00 -3.12 -1.03; In 19: -2.06 -2.31 -1.80; O 124: 1.94 -1.64 2.60; In 12: 2.62 2.49 0.98; O 96: -1.24 1.03 3.47; O 78: 2.37 -0.86 -2.90; O 109: -0.79 -1.76 -3.35; In 23: 1.07 -2.53 -2.78; Ga 37: -0.73 0.05 -3.91", "about_this_form": ["The film doesn't go back once this defect is undone, so its changes include a lasting rearrangement."], "atoms": [{"line": "O 1s of atom 157", "is": "the most changed O within 4 Å", "neighbours_(and_how_many_O_each_metal_has)": "Zn at 1.96 Å (4 O), Ga at 2.03 Å (5 O), In at 2.13 Å (5 O), In at 2.29 Å (6 O)", "from_the_defect_Å": 2.71, "in_the_perfect_film": "Zn at 1.90 Å (5 O), In at 2.04 Å (5 O), In at 2.19 Å (6 O)", "moved_from_there_Å": 0.55, "initial-state_shift_in_r²SCAN_eV": 0.23, "of_which_the_change_from_the_perfect_film_eV": 0.64, "shift_with_the_hole_eV": {"r²SCAN": 0.12, "LAK": 0.11, "HSE06": 0.14}}, {"line": "Zn 2p of atom 50", "is": "the most changed metal within 4 Å", "neighbours": "O at 1.92, 1.94, 2.01 and 2.04 Å; nearest metal Ga at 3.24 Å", "from_the_defect_Å": 2.35, "in_the_perfect_film": "O at 1.87, 1.99, 2.12 and 2.19 Å; nearest metal In at 3.10 Å", "moved_from_there_Å": 0.2, "initial-state_shift_in_r²SCAN_eV": -0.22, "of_which_the_change_from_the_perfect_film_eV": -0.47, "shift_with_the_hole_eV": {"r²SCAN": -0.35, "LAK": -0.37, "HSE06": -0.36}}], "other_atoms_within_4_Å": {"columns": "the atom (and its neighbours), its distance from the defect in Å, its initial-state shift in r²SCAN, and the change in that from the perfect film, in eV", "rows": ["Zn 63 (4 O, was 5 O) 2.20 0.35 0.32", "O 103 (InGaZn, was In2GaZn) 2.34 -0.03 0.10", "O 110 (GaZn2, was Ga2Zn) 2.40 -0.64 -0.61", "In 2 (5 O, was 6 O) 2.42 0.36 0.23", "O 104 (InGa2, was InGa2Zn) 2.83 0.35 -0.05", "O 97 (InGaZn2) 2.87 0.97 0.62", "O 73 (InGa2) 2.98 0.34 0.09", "Ga 42 (4 O) 3.02 0.47 0.27", "O 129 (In3Zn) 3.03 -0.37 0.03", "O 164 (In4) 3.28 0.46 0.04", "In 19 (6 O) 3.59 -0.22 -0.07", "O 124 (InGa3, was InGa2) 3.63 0.01 0.17", "In 12 (6 O) 3.74 -0.47 -0.21", "O 96 (Ga2Zn) 3.82 -0.01 -0.20", "O 78 (In2Zn2) 3.84 0.23 0.02", "O 109 (In2Ga) 3.86 -0.25 -0.25", "In 23 (5 O) 3.90 0.11 -0.05", "Ga 37 (4 O) 3.97 -0.02 -0.25"]}, "initial-state_shifts_in_r²SCAN_of_the_cell's_95_O": {"mean_change_from_the_perfect_film_of_the_12_within_4_Å_eV": 0.05, "greatest_eV": {"here": 1.04, "at_the_same_sites_in_the_perfect_film": 0.64}, "number_over_+0.8_eV": {"here": 3, "at_the_same_sites_in_the_perfect_film": 0}}, "rough_addition_to_the_shifts_beside_the_defect_if_it_were_alone,_with_no_background_or_free_carriers,_as_a_point_charge_in_the_film's_calculated_static_permittivity_eV": 0.4, "mean_seconds_for_one_hole_on_16_vCPUs,_with_the_last_two_starting_from_r²SCAN's_orbitals": {"the start in PBEsol": 300, "r²SCAN": 579, "LAK": 505, "HSE06": 2710}, "run_times": ["r²SCAN ground state, with core levels and field gradients, in VASP, 2 runs (167 to 168 atoms): 852 to 1,333 s each on 16 vCPUs (AMD EPYC, Intel Xeon).", "single points with a core hole in r²SCAN, then LAK, then HSE06, in VASP, 2 runs (167 atoms): 3,737 to 4,454 s each on 16 vCPUs (AMD EPYC).", "LAK ground state, with core levels and field gradients, in VASP (167 atoms): 928 s on 16 vCPUs (AMD EPYC).", "HSE06 ground state, with core levels and field gradients, in VASP (167 atoms): 3,517 s on 16 vCPUs (AMD EPYC)."]}